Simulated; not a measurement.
{"film": "amorphous Al₃O₃N", "guest": "Ca", "method": "Plane-wave PAW DFT in our DFT code, at Γ, in fixed periodic cells with one added atom of the guest. Many starts were proposed by a learned potential, and r²SCAN found every structure here, with a cutoff of 330 eV, coarse grids and a held total spin. Energies are single points at those structures, with a free spin and the program's search for lower electronic states, in r²SCAN, r²SCAN+rVV10 and PBEsol at 570 eV, and in HSE06 and DD-PBE0 at 510 eV. (The cutoffs are smooth, and the program's warnings quote their upper ends, 10% higher.) Another method may prefer another site, spin or path than r²SCAN's. DD-PBE0 is PBE0 with 1/ε∞ of exact exchange, here 0.31. A full shell with a wide gap was tested for a magnetic state only in r²SCAN. There is no spin–orbit coupling, and no thermal or zero-point term. A cell's highest filled and lowest empty Kohn–Sham levels are given where they lie at the guest, shifted for its images, which can put them outside the gap.", "cells": "The film is modelled by 6 periodic cells, with no surface, which were chosen from 12 for a low energy and a wide gap. First the learned potential PET-MAD-S 1.6 quenched them from the melt at a median rate of about 60 K/ps, with springs to keep hot anions from pairing. r²SCAN, in an earlier build of our DFT code, then aged each by keeping whichever of over 100 local disturbances lowered it, and r²SCAN+rVV10 relaxed it to zero stress. This record uses 2 of them.", "check_against_measurements": "We found no measured energy of solution or charge level to check these against. Ten ions' bonds in silica, two silicate glasses and As₂Se₃ were a mean of 3.7% from those in X-ray absorption, and mostly too long, which missed our mark of 3%. The measured ions have compensating charges nearby, which these lack, and six are in a glass of another composition.", "known_errors": "Cells scatter by a median 0.14 eV, and in 10 trials another seed's first search moved the stablest energy by a mean of 0.15 eV (each about 6% of a typical one), and at worst by 0.65 eV. In cells four times as large, 9 energies at charge +1 moved by a mean of 0.02 eV (about 1%), 16 at +2 by 0.10 eV (2%), and 10 at higher charges by 0.25 eV (5%), and at worst by 0.53 eV. About a tenth of charged sites have a potential that is centred away from the guest, and can be further off. VASP's r²SCAN, at the same structures, differed from 21 energies of solution by a mean of 0.04 eV (1.5%). A search twice as hard found a site over 0.1 eV lower for 16 of 81 charges, and ended that much higher for 3. Real films have rarer and deeper sites, and other defects, than a few small cells do, and their density may differ.", "film_alone": {"atoms_in_a_cell": {"Al": 48, "N": 16, "O": 48}, "density_g_per_cm3": 3.19, "r²SCAN_permittivity_at_Γ_as_a_median_of_three_cells": {"static": 8.93, "optical": 3.19}, "gap_at_Γ_eV": {"r²SCAN": 3.8, "r²SCAN+rVV10": 3.74, "PBEsol": 3.14, "HSE06": 4.7, "DD-PBE0": 5.99}}, "definitions": "An energy of solution is that of moving one atom from its own crystal (fcc Ca, relaxed in each semilocal method on a dense mesh), or from the vacuum, to the lowest site found in a cell. Any electrons go to or from the middle of that method's gap. A real contact sets another Fermi level, and each eV higher adds the charge × 1 eV, so a negative energy needn't mean that the metal dissolves. A charge is the whole cell's, and needn't be the guest's oxidation state. Its images are corrected by Kumagai and Oba's scheme. Charges from 0 to +2 were tried. A learned potential relaxed over 100 starts in a cell, in its voids and its bonds, and at each charge r²SCAN relaxed the lowest few and some others. The guest replaces no atom, so a slow reaction with the film could end lower. A charge has values only if r²SCAN leaves no loose electron, hole or spin in the film in at least half of the cells, though the film's own bonds may take up or give a pair of electrons. A level under 0 or over the gap lies in a band. Two of the film's atoms count as bonded up to 0.33 Å over their covalent radii's sum, unless both are Si, Ge, B or P and they share two or more N, O or C neighbours. A bond is listed as broken or made only if their distance also changes by over 0.5 Å, and a metal's contacts with metals, Si or Ge aren't listed.", "stablest_charge_at_mid-gap": {"r²SCAN": "+2", "r²SCAN+rVV10": "+2", "PBEsol": "+2", "HSE06": "+2", "DD-PBE0": "+2"}, "its_mean_energy_of_solution_eV": {"from_its_crystal": {"r²SCAN": -1.84, "r²SCAN+rVV10": -2.1, "PBEsol": -2.2}, "from_the_free_atom": {"r²SCAN": -3.94, "r²SCAN+rVV10": -4.34, "PBEsol": -4.31, "HSE06": -3.93, "DD-PBE0": -4.15}}, "mean_charge_levels_over_the_valence_edge_eV": {"r²SCAN": {"+2/0": 2.83}, "r²SCAN+rVV10": {"+2/0": 2.83}, "PBEsol": {"+2/0": 2.57}, "HSE06": {"+2/0": 3.5}, "DD-PBE0": {"+2/0": 4.22}}, "methods_agree_on": {"the_stablest_charge": true, "the_sign_from_its_crystal": true, "the_sign_from_the_free_atom": true}, "by_charge": {"0": {"mean_from_its_crystal_eV": {"r²SCAN": 0.03, "r²SCAN+rVV10": -0.18, "PBEsol": -0.2}, "mean_from_the_free_atom_eV": {"r²SCAN": -2.08, "r²SCAN+rVV10": -2.42, "PBEsol": -2.3, "HSE06": -1.64, "DD-PBE0": -1.71}, "r²SCAN_lowest_sites": {"cell 1": {"from_its_crystal_eV": -0.16, "film's_bonds_changed": {"broken": {"Al–N": 1, "Al–O": 5}, "made": {"Al–N": 1, "Al–O": 1}}, "neighbours_Å": "O 2.16, O 2.19, O 2.30, O 2.38, O 2.53, O 2.55", "cell's_moment_μB": 0, "atoms_within_3.6_Å_of_the_guest_xyz": "O 1.38 1.41 -0.89; O -0.56 -1.72 1.23; O 0.80 -1.47 -1.58; O -1.48 1.81 0.40; O -1.58 -0.27 -1.96; O 2.29 -0.12 1.12; Al -0.82 -1.91 -2.06; Al 2.91 0.82 -0.47; Al -1.01 2.05 2.09; O 0.82 2.38 1.94; Al -1.64 -1.22 2.49; Al 2.42 1.49 1.92; Al 0.96 2.98 -1.42; Al -1.74 2.87 -0.99; N -1.66 0.58 3.03; Al 2.53 -1.90 -1.56; Al -1.14 1.01 -3.24"}, "cell 2": {"from_its_crystal_eV": 0.21, "film's_bonds_changed": {"broken": {"Al–O": 2}, "made": {"Al–O": 1}}, "neighbours_Å": "O 2.19, O 2.34, O 2.38, N 2.41, O 2.41, N 2.74", "cell's_moment_μB": 0, "atoms_within_3.6_Å_of_the_guest_xyz": "O -1.62 0.33 1.43; O -0.47 -2.05 -1.02; O -1.46 1.55 -1.06; N 1.43 1.53 -1.20; O 0.83 -0.49 2.21; N 2.37 -1.39 -0.04; Al -0.03 2.68 -0.97; Al 2.65 0.15 -1.16; Al 1.07 -2.76 -0.29; Al -0.77 -0.20 2.87; Al -2.84 0.97 0.18; O -0.18 -0.13 -3.03; O -3.00 -0.84 -0.54; Al -2.20 -2.40 -0.08; Al 2.44 -1.12 1.92; Al -1.06 -1.64 -2.80"}}}, "+2": {"mean_from_its_crystal_eV": {"r²SCAN": -1.84, "r²SCAN+rVV10": -2.1, "PBEsol": -2.2}, "mean_from_the_free_atom_eV": {"r²SCAN": -3.94, "r²SCAN+rVV10": -4.34, "PBEsol": -4.31, "HSE06": -3.93, "DD-PBE0": -4.15}, "r²SCAN_lowest_sites": {"cell 1": {"from_its_crystal_eV": -1.49, "charge_correction_in_that_eV": 0.87, "film's_bonds_changed": "none", "neighbours_Å": "O 2.28, O 2.31, O 2.34, O 2.34, O 2.47, O 2.54, O 2.58, O 2.69, O 2.92", "guest's_Bader_charge_e": 1.57, "cell's_moment_μB": 0, "atoms_within_3.6_Å_of_the_guest_xyz": "O -1.75 -1.38 -0.46; O 0.22 1.70 1.54; O 0.58 1.92 -1.21; O 2.27 0.60 0.00; O 1.46 -1.98 0.16; O -1.01 -0.66 2.23; O -2.33 1.00 0.46; O 1.29 -0.70 -2.26; Al 1.63 2.17 0.46; Al -2.50 -0.86 1.17; O -1.03 0.60 -2.66; Al 1.87 0.94 -2.08; Al -2.06 -0.58 -2.05; Al 2.91 -0.92 0.57; Al 0.01 0.70 3.05; Al 1.38 -2.34 -1.64; Al -0.80 2.29 -2.29; Al -1.35 -3.18 -0.23; O -0.25 -3.04 -1.70; O 1.77 0.32 3.01"}, "cell 2": {"from_its_crystal_eV": -2.18, "charge_correction_in_that_eV": 0.86, "film's_bonds_changed": {"broken": {"Al–O": 4}, "made": {"Al–O": 4}}, "neighbours_Å": "O 2.25, O 2.29, O 2.29, O 2.34, N 2.41, O 2.71", "guest's_Bader_charge_e": 1.56, "cell's_moment_μB": 0, "atoms_within_3.6_Å_of_the_guest_xyz": "O 1.47 -0.27 1.69; O 1.22 1.16 -1.55; O -2.00 -0.14 1.10; O -0.75 2.21 0.06; N 0.06 -2.38 0.34; O -1.89 -0.84 -1.75; Al -0.08 2.26 -1.61; Al -1.58 -1.90 1.44; Al 1.09 -1.98 1.87; Al 1.34 -2.46 -1.11; O 2.64 -1.15 -1.05; Al 1.34 1.20 2.60; Al -3.20 -0.50 -0.30; O -0.52 -1.53 2.87; O 0.46 -2.08 -2.63; Al 2.71 0.38 -2.00; O -1.20 1.73 -2.79"}}}}, "charges_with_no_value": {"+1": "In r²SCAN an electron lies in the film, away from the guest, in most or all of the cells."}, "notes_on_the_results": {"doubts": ["At charge +2 in cell 1, a site that was lower only by the film's own settling was passed over."]}, "run_times": ["the guest's starting places, by geometry alone, 2 runs: 22 to 23 s each on 4 vCPUs (Intel Xeon).", "relaxations with a learned potential, and not DFT, 12 runs (113 atoms): 8 to 26 s each on one shared H100.", "relaxations at each charge, in r²SCAN at the searches' cutoff, in our DFT code, 2 runs (113 atoms): 600 to 677 s each on 8 vCPUs (AMD EPYC, Intel Xeon).", "single points in r²SCAN, then r²SCAN+rVV10, then PBEsol, with the search for lower states, in our DFT code, 6 runs (112 to 113 atoms): 37 to 108 s each on 8 vCPUs (AMD EPYC, AMD EPYC 9755, Intel Xeon).", "single points in HSE06, then DD-PBE0, with the search for lower states, in our DFT code, 2 runs (112 atoms): 12 to 13 s each on one H200.", "relaxations at each charge, in r²SCAN at the searches' cutoff, in our DFT code (113 atoms): 24 s on 4 vCPUs (AMD EPYC 9755).", "relaxations of the film with the guest taken out, in r²SCAN at the searches' cutoff, in our DFT code, 4 runs (112 atoms): 95 to 288 s each on 4 vCPUs (AMD EPYC 9755, Intel Xeon).", "single points in r²SCAN, with the search for lower states, in our DFT code, 3 runs (112 atoms): 39 to 100 s each on 8 vCPUs (AMD EPYC 9755, Intel Xeon).", "single points in HSE06, then DD-PBE0, with the search for lower states, in our DFT code, 4 runs (113 atoms): 14 to 21 s each on one H100.", "the free atom in r²SCAN, in our DFT code (1 atoms): 54 s on 8 vCPUs (AMD EPYC).", "the free atom in r²SCAN+rVV10, in our DFT code (1 atoms): 56 s on 8 vCPUs (AMD EPYC).", "the free atom in PBEsol, in our DFT code (1 atoms): 7 s on 8 vCPUs (AMD EPYC).", "the free atom in HSE06, in our DFT code (1 atoms): 33 s on 8 vCPUs (AMD EPYC).", "the free atom in DD-PBE0, in our DFT code (1 atoms): 101 s on 8 vCPUs (Intel Xeon).", "the guest's own crystal, relaxed in r²SCAN, in our DFT code (1 atoms): 35 s on 8 vCPUs (AMD EPYC).", "the guest's own crystal, relaxed in r²SCAN+rVV10, in our DFT code (1 atoms): 47 s on 8 vCPUs (AMD EPYC).", "the guest's own crystal, relaxed in PBEsol, in our DFT code (1 atoms): 14 s on 8 vCPUs (AMD EPYC)."]}